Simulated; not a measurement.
{"formula": "LaY5Au4", "space_group": "P4/mmm", "property": "plasma frequency and Fermi velocity", "method": {"name": "r²SCAN", "program": "The DFT code and BoltzTraP2 26.3.1", "known_error": "In our tests on 28 metals, its plasma frequencies missed the measured ones by 13% in the median and were mostly too high, most of all in the magnets Fe and FeSn, at 1.7 and 2.6 times the measured."}, "notes": ["BoltzTraP2 interpolated the bands from 570 irreducible k-points. The sums over the Fermi surface are at 300 K, without spin–orbit coupling. The plasma frequency is Drude's, unscreened. All electrons are taken to have one mean free path λ, which isn't calculated. Correlations that make electrons heavier are left out."], "values": {"plasma_frequency_eV": 4.05, "rms_fermi_velocity_1e5_m_per_s": 4.6, "resistivity_times_mean_free_path_1e-16_ohm_m2": 14.7, "lowest_plasma_frequency_eV": 2.9, "highest_plasma_frequency_eV": 4.51, "resistivity_times_mean_free_path_along_best_axis_1e-16_ohm_m2": 11.9, "resistivity_times_mean_free_path_along_worst_axis_1e-16_ohm_m2": 27.1}, "structure": {"cell": {"a": 3.589, "c": 19.916}, "sites": [["La", "1a", 0, 0, 0], ["Y", "1d", 0.5, 0.5, 0.5], ["Y", "2h", 0.5, 0.5, 0.1427], ["Y", "2h", 0.5, 0.5, 0.3203], ["Au", "2g", 0, 0, 0.227], ["Au", "2g", 0, 0, 0.4103]], "relaxed_in": "r²SCAN", "starting_structure": "a calculated one from the Alexandria database"}, "ground_state": {"method": "r²SCAN", "program": "dft", "energy_above_hull_meV_per_atom": 72, "magnetic_order": "none"}, "notes_on_the_results": {"notes": ["The plasma frequency is 4.51 eV in the ab plane and 2.90 along c, with a root mean square of 4.05. On their own k-mesh, these sums have 0.76 states per eV and atom at the Fermi level.", "The resistivity times λ is 11.9 × 10⁻¹⁶ Ω m² in the ab plane and 27.1 along c, with a harmonic mean of 14.7."]}, "run_times": {"this_property": ["r²SCAN single point with band energies (10 atoms, 196 k-points, bands at 45 k-points): 25 s on 4 vCPUs (Intel Xeon).", "r²SCAN single point with band energies, 6 runs (10 atoms, 196 k-points): from 15 s (bands at 220 k-points) to 26 s (bands at 320 k-points) on 16 vCPUs, summing to 2.1 min.", "BoltzTraP2, band interpolation and Boltzmann transport, 4 runs (10 atoms, 10 bands): from 3 s (45 irreducible k-points) to 9 s (570 irreducible k-points) on 4 vCPUs (AMD EPYC), summing to 21 s.", "Together these used 37 vCPU-minutes."]}}